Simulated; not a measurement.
{"formula": "Ba4BiO6", "space_group": "R-3c", "property": "pair of antisites", "of": {"defect": "Ba and Bi on each other's sites", "charge": 0}, "method": {"name": "r²SCAN supercell, relaxed in a fixed cell", "program": "dft", "known_error": "It wasn't checked against measurement; in our tests larger cells changed it by up to 0.52 eV, and may change it by more where the two atoms aren't neighbours or leave their sites."}, "notes": ["An element's sites are numbered in the order in which the structure lists them.", "The values leave out spin–orbit coupling.", "The remaining notes are on the crystal's structure and ground state.", "Without a U, r²SCAN can turn an insulating oxide or halide with moments into a metal.", "r²SCAN can give a metal moments that are too large, or that the real one lacks, and can choose the wrong order."], "caution": "The crystal's structure or ground state is in some doubt; see the notes after the results.", "values": {"energy_to_exchange_two_nearby_atoms_eV": null}, "structure": {"cell": {"a": 10.596, "c": 12.969}, "sites": [["Ba", "6a", 0, 0, 0.25], ["Ba", "18e", 0.3596, 0, 0.25], ["Bi", "6b", 0, 0, 0], ["O", "36f", 0.0271, 0.1874, 0.3974]], "relaxed_in": "r²SCAN", "starting_structure": "a calculated one from the Alexandria database"}, "ground_state": {"method": "r²SCAN", "program": "dft", "energy_above_hull_meV_per_atom": 36, "magnetic_order": "ferromagnetic", "kind_of_order_is_decided_in_this_method": false}, "notes_on_the_results": {"notes": ["Its energy isn't settled. The crystal itself has a lower form, into which the defect lets it relax. With both atoms back on their own sites, the supercell of 66 atoms relaxes to 17 meV per atom under the crystal, or 1.14 eV in all. There O has moved furthest, by 0.31 Å, and to within 0.1 Å the space group is P3. In a supercell of 66 atoms that repeats every 10.6 Å, the calculation gave 0.78 eV for the exchange of Ba1–Bi (3.24 Å). The swap is set against the supercell relaxed without it, which lies 1.14 eV under the undistorted crystal. The cell's net moment changed by −5.35 μB. A lone swap's energy in this crystal may be very different, so nothing here counts as a value. A learned potential (PET-OMat) finds the crystal itself ready to distort, as DFT does, so DFT started from the undistorted crystal. Other minima weren't looked for, and one may be lower.", "The remaining notes are on the crystal's structure and ground state.", "The magnetic order is undecided, since a rougher run with opposed spins, which are slight within the atomic spheres, ended near or below parallel spins and wasn't followed up.", "The ground state's Fermi level lies about 0.7 eV above a gap of about 0.8 eV, with 2 electrons between them for every 22 atoms, and about 0.6 eV below a gap of about 1.3 eV, with 2 holes between them for every 22 atoms.", "By the formula's charges, its Bi has a partly filled s shell, so in the real crystal those ions may split into two valences, and have no moments. In our tests the lowest forms of BaBiO₃, SrBiO₃ and BiO₂ had two Bi sites and no moments."]}, "run_times": {"this_property": ["The learned potential PET-OMat, relaxations of a supercell with an antisite pair (66 atoms, 2 defect positions): 34 s on 16 vCPUs (AMD EPYC).", "r²SCAN relaxation in a fixed cell, 6 runs (66 atoms, 18 k-points, spin-polarised): from 2.5 min (10 steps) to 5.8 min (14 steps) on 16 vCPUs (AMD EPYC), summing to 24 min.", "r²SCAN single point, 4 runs: from 33 s (22 atoms, 432 k-points, spin-polarised) to 6.1 min (66 atoms, 144 k-points) on 16 vCPUs (AMD EPYC), summing to 11 min.", "r²SCAN single point (22 atoms, 54 k-points, spin-polarised): 30 s on 4 vCPUs (AMD EPYC).", "Together these used 9.6 vCPU-hours.", "Its runs, timed or not, include those on the perfect crystal."]}}